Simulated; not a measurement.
{"formula": "K2Ca(CO3)2", "space_group": "R-3m", "property": "the elastic constants, and the bulk, shear and Young's moduli, in HSE06+D3", "method": {"name": "small strains in HSE06, starting from the crystal as relaxed in HSE06+D3", "program": "dft", "run_in": "HSE06+D3", "as_run": ["The DFT code strained the relaxed crystal in HSE06+D3. Its stresses are corrected for a coarse k-mesh by runs of r²SCAN+rVV10."], "by_quantity": ["bulk modulus: HSE06+D3, Hill's mean"], "in_general": "The crystal is relaxed in HSE06, with D3 dispersion if its ground state is in HSE06+D3 or has layers, chains or molecules, and strained slightly along each independent direction, in its magnetic order. Each cell's atoms are relaxed on a coarse k-mesh, and r²SCAN's change of stress on a fine one corrects for that, except in magnetic, correlated or nearly gapless insulators. The moduli are Hill's means at 0 K. The DFT code relaxes the crystal and each strained cell's atoms, and gives the stresses. Our own scripts combine them and fit the constants."}, "notes": ["The DFT code strained the relaxed crystal in HSE06+D3. Its stresses are corrected for a coarse k-mesh by runs of r²SCAN+rVV10."], "caution": "Some of these results are doubtful; see the notes after them.", "structure": {"cell": {"a": 5.346, "c": 17.871}, "sites": [["K", "6c", 0, 0, 0.2088], ["Ca", "3a", 0, 0, 0], ["C", "6c", 0, 0, 0.4125], ["O", "18h", 0.1382, 0.8618, 0.587]], "relaxed_in": "HSE06+D3", "starting_structure": "a measured one from the Crystallography Open Database"}, "values": {"bulk_modulus_in_HSE06+D3_in_GPa": 55, "shear_modulus_in_HSE06+D3_in_GPa": 25, "Young's_modulus_in_HSE06+D3_in_GPa": 65}, "notes_on_the_results": {"notes": ["Elastic constants in GPa (atoms relaxed under strains of about 1%, x along a and y in the plane of a and b): C₁₁ = 135, C₁₂ = 44.2, C₁₃ = 33.1, C₃₃ = 56.8, C₄₄ = 13.8, C₁₄ = −5.6.", "A polycrystal, by Hill's mean: bulk modulus 55.4 GPa, shear modulus 24.7 GPa, Young's modulus 64.6 GPa, Poisson's ratio 0.31. The crystal is so anisotropic that the mean is only a rough guide, since Reuss's and Voigt's bounds put the shear modulus between 20.4 and 29.1 GPa.", "Held at HSE06+D3's lattice and not its own, and with its atoms relaxed, r²SCAN+rVV10 gives a bulk modulus of 58.3 GPa and a shear modulus of 23.6 GPa."]}, "run_times": {"this_calculation": ["r²SCAN+rVV10 relaxation in a fixed cell for the elastic constants, 5 runs (11 atoms, 196 k-points): from 7 s (6 steps) to 13 s (4 steps) on 16 vCPUs, summing to 47 s.", "HSE06+D3 relaxation in a fixed cell for the elastic constants, 4 runs (11 atoms, 25 k-points): from 6 s (3 steps) to 7 s (4 steps) on 16 vCPUs (AMD EPYC), summing to 26 s.", "r²SCAN+rVV10 single point for the elastic constants, 8 runs (11 atoms): from 4 s (25 k-points) to 8 s (196 k-points) on 4 vCPUs (AMD EPYC), summing to 48 s.", "Together these used 23 vCPU-minutes."]}}